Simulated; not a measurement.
{"formula": "CsRbNaSb", "space_group": "P-3m1", "property": "orbital make-up of the electronic states", "method": {"name": "r²SCAN+rVV10, with Löwdin's projections of the states", "program": "our DFT code", "known_error": "In our tests on 61 crystals, our DFT code and VASP agreed within 0.05 eV on a centre and 1 point on a share nine times in ten, but another choice of orbitals often changes a share by 10 to 60% of itself, and typically moves a centre by 0.1 eV, or by 0.3 for an early metal's d and 0.7 for a metal's p."}, "notes": ["Our DFT code projects the states on free atoms' orbitals, made orthogonal by Löwdin's method, and our own script averages over energy, so counts and shares are approximate.", "A shell's centre is the mean energy of the middle 80% of its filled states, over all its element's atoms, and its marks are the means around their 10% and 90% points. Its count includes its share of the bonds, so a formally empty shell has one too.", "Energies are from the valence-band top, and states are counted down to −17 eV. A shell may have gaps between its marks, so its centre is a mean and needn't be a level. Weight in a distant band can pull a mark far out, and the centre too.", "The shares of the highest filled and the lowest empty state are means over any states that are degenerate with them. Those within 0.3 eV can differ, since a flatter band nearby can outweigh that state.", "The empty d shell of Cs isn't projected on, so the other atoms' shares take in part of that weight.", "These states are calculated without spin–orbit coupling, which would split Cs 5p, Rb 4p and Sb 5p.", "The remaining notes are on the crystal's structure and ground state.", "Without spin–orbit coupling, a narrow gap in r²SCAN+rVV10 of a compound of Sb, Te, Hg or Tl can be too wide as well as too narrow.", "With spin–orbit coupling a gap in r²SCAN+rVV10 is usually too narrow, so it needn't be nearer the real one than the gap without."], "caution": "Some of these results are doubtful; see the notes after them.", "values": {"filled_shells": {"Cs 5p": {"electrons_per_atom": 6.0, "centre_eV": -9.63, "lower_mark_eV": -10.0, "upper_mark_eV": -9.3}, "Rb 4p": {"electrons_per_atom": 6.0, "centre_eV": -12.03, "lower_mark_eV": -12.2, "upper_mark_eV": -11.9}, "Sb 5s": {"electrons_per_atom": 1.8, "centre_eV": -7.25, "lower_mark_eV": -7.5, "upper_mark_eV": -7.2}, "Sb 5p": {"electrons_per_atom": 4.7, "centre_eV": -0.41, "lower_mark_eV": -1.0, "upper_mark_eV": -0.1}}, "shares_within_0.3_eV_of_the_valence_band_top_percent": {"Sb 5p": 90, "the rest": 10}, "shares_within_0.3_eV_of_the_conduction_band_bottom_percent": {"Sb 5s": 20, "Sb 5p": 10, "the rest": 70}, "shares_of_the_highest_filled_state_percent": {"Sb 5p": 95, "the rest": 5}, "shares_of_the_lowest_empty_state_percent": {"Sb 5s": 23, "the rest": 77}}, "structure": {"cell": {"a": 5.722, "c": 11.974}, "sites": [["Cs", "2d", "1/3", "2/3", 0.0886], ["Rb", "2d", "1/3", "2/3", 0.4167], ["Na", "2c", 0, 0, 0.2646], ["Sb", "2d", "1/3", "2/3", 0.7398]], "relaxed_in": "r²SCAN+rVV10", "starting_structure": "a calculated one from the Open Quantum Materials Database"}, "ground_state": {"method": "r²SCAN+rVV10", "program": "our DFT code", "energy_above_hull_meV_per_atom": 2, "magnetic_order": "none"}, "notes_on_the_results": {"notes": ["The highest energy at which Cs 5p holds most of the states is −9.28 eV, and the next band begins 1.80 eV above that. The highest energy at which Rb 4p holds most of the states is −11.83 eV, and the next band begins 1.70 eV above that.", "The rest of the states lies in shells that aren't named, such as most elements' outer s, or in no orbital, as between the atoms. At the conduction-band bottom it is so large that the named shells are a poor description. Most metals' empty p shells aren't projected on, so their neighbours' counts and shares take in part of that weight."]}, "run_times": {"this_property": ["Our DFT code, r²SCAN+rVV10 single point with density of states (8 atoms, 108 k-points, 605-point k-mesh for the density of states): 20 s on 16 vCPUs (Intel Xeon)."]}}